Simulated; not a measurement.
{"formula": "Cs2SrPaSe4", "space_group": "P2/m", "property": "relaxed structure and formation energy", "method": {"name": "r²SCAN+rVV10", "program": "dft", "known_error": "On compounds of Pa to Cm in our tests, with or without rVV10, it missed over 50 measured formation enthalpies by 0.07 to 0.08 eV per atom and 147 volumes by 2.2% on average. Its competing phases and elements may have used any of our builds. Put on one zero, their energies agreed within 0.13 meV per atom in nine of ten, but about one magnetic run in fifty ended in another state."}, "notes": ["A learned potential took the relaxation's first steps, and DFT finished it. No distortion of lower symmetry was looked for, except any that an order of spins or orbitals brings, so the crystal may be unstable against one.", "The values with spin–orbit coupling rest on a further run, with no atom moved and the spins started along c. All the others leave it out. With Pa to Cm we haven't tested the coupling's effect on the formation energy against measurement, and it can differ much between functionals and between programs.", "The hull is built from a list of measured and predicted phases of these elements, in the same method. Most of those were relaxed by a learned potential and then loosely by DFT, which in a few left the potential's cell as it was.", "In our tests the cohesive energies of Th to Cm missed by up to 1 eV per atom.", "A label such as Cs1 counts that element's sites, in the structure's order.", "The formation energy is relative to bcc Cs, fcc Sr (ferromagnetic in r²SCAN+rVV10, unlike the real metal; the moments lower that metal by about 8 meV per Sr atom), tetragonal Pa and trigonal Se.", "Our list of phases has no other structure of this formula, so none was compared.", "Few compounds of Pa have been made, so a missing competing phase is likelier than usual.", "A partly filled 5f shell has several states in r²SCAN, and a calculation can end in one that is up to 0.1 eV per atom above the lowest, with another gap and another ranking of the magnetic orders.", "The moments on protactinium are the spins alone, without the orbital moment, which opposes the spin and is usually as large or larger. The real moments on protactinium, and their order, may be quite different, or they may vanish.", "Protactinium has no stable isotope, so this crystal is radioactive.", "Its gap is called direct or indirect in the zone of the magnetic cell, which is twice as large as the crystal's primitive cell and folds its bands. r²SCAN puts the filled 5f levels of protactinium too high and the empty ones too low, so the real gap may be much wider than r²SCAN's.", "With spin–orbit coupling a gap in r²SCAN+rVV10 is usually too narrow, so it needn't be nearer the real one than the gap without.", "r²SCAN+rVV10 can choose the wrong magnetic order, or give one to a crystal that really has none."], "structure": {"cell": {"a": 7.648, "b": 4.403, "c": 8.677, "beta": 106.9}, "sites": [["Cs", "1a", 0, 0, 0], ["Cs", "1e", 0.5, 0.5, 0], ["Sr", "1f", 0, 0.5, 0.5], ["Pa", "1g", 0.5, 0, 0.5], ["Se", "2m", 0.2553, 0, 0.6922], ["Se", "2n", 0.2886, 0.5, 0.3108]], "relaxed_in": "r²SCAN+rVV10", "before_relaxation": {"source": "a calculated one from the Alexandria database", "space_group": "P2/m", "cell": {"a": 7.76, "b": 4.444, "c": 8.75, "beta": 107}, "sites": [["Cs", "1a", 0, 0, 0], ["Cs", "1e", 0.5, 0.5, 0], ["Sr", "1f", 0, 0.5, 0.5], ["Pa", "1g", 0.5, 0, 0.5], ["Se", "2m", 0.2573, 0, 0.6902], ["Se", "2n", 0.2907, 0.5, 0.313]]}}, "values": {"formation_energy_eV_per_atom": -1.832, "energy_above_hull_meV_per_atom": 0, "cohesive_energy_eV_per_atom": 4.48, "band_gap_eV": 0.83, "gap_is_direct": true, "least_direct_gap_eV": 0.83, "density_g_per_cm3": 5.35, "volume_Å3_per_atom": 34.95, "magnetic_order": "antiferromagnetic", "kind_of_order_is_decided_in_this_method": true, "net_moment_μB_per_formula_unit": 0.0, "formation_energy_with_spin_orbit_eV_per_atom": -1.83, "band_gap_with_spin_orbit_eV": 0.67, "dimensions_of_bonding": 3, "is_polar": false, "nearest_neighbours_Å": {"Pa–Se": 2.85, "Sr–Se": 3.09, "Cs–Se": 3.52}, "neighbours": {"Cs1": "6 Se (4 at 3.68 and 2 at 3.74 Å) [CsSe₆ octahedron, angles 74 to 106°]", "Cs2": "6 Se (2 at 3.52 and 4 at 3.55 Å)", "Sr": "6 Se (4 at 3.09 and 2 at 3.11 Å) [SrSe₆ octahedron, angles 81 to 99°]", "Pa": "6 Se (2 at 2.85 and 4 at 2.93 Å) [PaSe₆ octahedron, angles 83 to 97°]", "Se1": "1 Pa at 2.85 Å, 2 Sr at 3.09 Å and 3 Cs (2 at 3.55 and 1 at 3.74 Å)", "Se2": "2 Pa at 2.93 Å, 1 Sr at 3.11 Å and 3 Cs (1 at 3.52 and 2 at 3.68 Å)"}, "lowest_mixture_of_other_formulas": [{"formula": "Cs2PaSe3", "space_group": "C2/m", "share_of_atoms": 0.75, "formation_energy_eV_per_atom": -1.623, "structure_is_by_analogy": true}, {"formula": "SrSe", "space_group": "Fm-3m", "share_of_atoms": 0.25, "formation_energy_eV_per_atom": -2.388, "structure_is_from": "the Materials Project"}], "energy_above_that_mixture_meV_per_atom": -17}, "notes_on_the_results": {"notes": ["Through its 6 Se, Sr shares edges with 2 Sr and 4 Pa. Through its 6 Se, Pa shares edges with 4 Sr and 2 Pa. That count leaves out Cs.", "The relaxed crystal is itself among the listed phases, one from Alexandria."]}, "run_times": {"relaxation_and_ground_state": ["The learned potential PET-MAD, first guess at the structure, which DFT may not use (8 atoms): 16 s on 4 vCPUs (AMD EPYC).", "r²SCAN+rVV10 single point, 2 runs (8 atoms): 11 s (48 k-points, light settings) and 26 s (36 k-points, spin-polarised) on 4 vCPUs (Intel Xeon).", "r²SCAN+rVV10 relaxation, 4 runs (spin-polarised): from 1.7 min (8 atoms, 140 k-points, 4 steps) to 3.0 min (8 atoms, 144 k-points, 5 steps) on 16 vCPUs (Intel Xeon), summing to 9.0 min.", "r²SCAN+rVV10 single point, 11 runs (spin-polarised): from 17 s (16 atoms, 25 k-points, light settings) to 2.5 min (8 atoms, 192 k-points) on 16 vCPUs (Intel Xeon), summing to 8.2 min.", "r²SCAN+rVV10 single point, 6 runs (8 atoms, spin-polarised, light settings): from 47 s (50 k-points) to 71 s (54 k-points) on 4 vCPUs (Intel Xeon), summing to 5.6 min.", "r²SCAN+rVV10 single point with band energies, 3 runs (16 atoms, spin-polarised): from 40 s (24 k-points, bands at 11 k-points) to 2.0 min (75 k-points, bands at 76 k-points) on 16 vCPUs (Intel Xeon), summing to 3.7 min.", "r²SCAN+rVV10+SOC single point with band energies, 2 runs (16 atoms, 24 k-points): 39 s (bands at 11 k-points) and 50 s (with a search for the band edges over many further k-points) on 16 vCPUs (Intel Xeon).", "Together these used 6.4 vCPU-hours."]}}